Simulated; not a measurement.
{"film": "amorphous In–Ga–Zn oxide (In:Ga:Zn = 5:1:6)", "defect": "an oxygen vacancy", "method": "Plane-wave PAW DFT in VASP 6.6.1, with the potentials In_d, Ga_d_GW, Zn, O and H, at 450 eV, in a periodic amorphous cell of about 72 metal atoms, made self-consistent at the one k-point (¼, ¼, ¼). Each run begins with a rough one in PBEsol, which in a charged cell gives a BRMIX warning, as it starts from neutral atoms. Every run is a single point at a structure that r²SCAN relaxed in our DFT code, in a cell that a learned potential had quenched. A defect's structure is a minimum from a search about one site. It needn't be the lowest there, nor its charge the stable one. The cell has one defect for about 100 O, and a uniform background cancels any charge. Its O are matched to the perfect film's by the least movement, which also names any vacant site, and a distance from the defect is from the nearest of that site and its H. r²SCAN and LAK are meta-GGAs, and HSE06 is a screened hybrid. A quadrupole coupling, as NMR sees it, is C_Q = eQV_zz/h, where V_zz is the largest principal value in size of the electric field gradient at the nucleus, with the atoms at rest and no spin. η is that tensor's asymmetry, from 0 to 1, and near 1 the sign of C_Q means little. Q is 2.85783 for ²H, −25.58 for ¹⁷O, 772 for ¹¹⁵In, 107 for ⁷¹Ga and 122 for ⁶⁷Zn, in mb (Pyykkö, Mol. Phys. 116, 1328, 2018), the last good to 8%. The cores are frozen, so their polarisation is left out. The atoms described are any H, any hydroxyl's O, the nearest metal to any H on metal and, where electrons are trapped, the nearby metal or pair of metals whose spheres gain most s electrons in r²SCAN. Beside an H, those must also match the metals that hold the electrons in our DFT code. If that leaves no O or no metal, the most changed one is added, which is that within 4 Å whose 1s level the defect moves most, up or down. In, Ga and Zn count as bonded to O within 2.65, 2.35 and 2.5 Å, and to H within 2.45, 2.2 and 2.25, and H to O within 1.3.", "film's_making": "The film is modelled by 7 cubic, periodic and stoichiometric cells of 162 atoms, with no surface and no hydrogen of their own. A learned potential cooled each from a melt, at 10 K/ps from 1,900 to 700 K, at no pressure. 1 more of this film's cells was dropped for beginning to crystallise. r²SCAN relaxed the cells to zero pressure, though a cube keeps a shear stress of about 1 GPa, and aged them: it put a vacancy (neutral, and +2) or a proton at each O, or a hydride beside each metal atom, relaxed, undid that and relaxed again, and kept any form that was over 0.04 eV lower with no O–O or metal–metal bond. A wider search can still find lower ones. A sputtered or ALD film isn't made so, and its structure may differ.", "known_errors": "Against PySCF's r²SCAN with all electrons in 11 small molecules, the gradients at In, Ga and Zn were on average 10 to 12% too small with the usual potentials, and 2 to 4% with semicore ones, which free the next s and p shells. With either they were about 4% too small at O, and 3% too large at H. In four cells of amorphous InGaZnO₄, semicore potentials raised In's by 10%, Ga's by 9% and Zn's by 4%. No value here is corrected for that. In five defects' cells with the usual potentials, a cutoff of 600 eV or four k-points moved an element's in r²SCAN by under 1% on average. No larger cell was tried, and no second code has repeated a film.", "lab_check": "Against seven measured couplings of Zn, Ga and O in crystalline oxides and hydroxides, r²SCAN's median miss was 20%, which misses our bar of 15%, LAK's 20% and HSE06's 18%. r²SCAN's were 20 to 26% too small at three Ga, 43% at the one Zn, and up to 17% too large at three O. With semicore potentials, which we tried afterwards, its median miss was 18%. We found none at In or H, or in a film.", "series": "Quadrupole couplings: oxygen vacancies in amorphous In–Ga–Zn oxide (In:Ga:Zn = 5:1:6)", "cell": {"name": "cell 6, site 133", "atoms_with_no_defect": "In30 Ga6 Zn36 O90", "side_Å": 12.75, "film's_density_g/cm³": 6.14}, "charge": "0", "metals_about_the_vacant_site_in_the_perfect_film": "In3", "atoms_within_4_Å_of_the_defect_or_described_below,_by_their_numbers_in_this_cell,_xyz_in_Å": "the vacant site: 0.00 0.00 0.00; In 20: 1.45 -0.35 0.20; In 9: -0.51 -0.92 -1.93; O 83: 1.65 1.31 1.44; In 19: -0.29 1.67 1.91; O 113: -2.56 -0.13 -1.38; O 160: -0.34 -0.17 2.97; O 154: -2.25 1.72 1.11; O 141: 2.60 -0.25 -1.56; O 81: -1.42 -2.65 -0.59; O 146: -1.02 2.51 -1.77; O 108: 2.43 -1.65 1.65; In 23: -3.42 0.10 0.50; Zn 71: 0.88 -1.83 2.85; O 73: -2.70 -1.38 1.86; In 16: 1.57 1.40 -2.92; Ga 32: -1.69 -2.95 1.19; O 135: 2.31 2.46 -1.37; O 127: 1.09 -2.41 -2.56; Zn 61: -1.70 3.37 -0.14; O 136: 0.02 3.70 0.97; O 76: 0.45 -0.11 -3.84", "about_this_form": ["In r²SCAN this form's highest filled level lies 0.3 to 0.7 eV under the conduction edge. ", "The film doesn't go back once this defect is undone, so its changes include a lasting rearrangement."], "nuclei": [{"nucleus": "¹⁷O of atom 83", "is": "the most changed O within 4 Å", "neighbours_(and_how_many_O_each_metal_has)": "In at 2.03 Å (5 O), In at 2.08 Å (3 O), In at 2.09 Å (5 O)", "from_the_defect_Å": 2.55, "in_the_perfect_film": "In at 2.06 Å (5 O), In at 2.07 Å (6 O), In at 2.11 Å (6 O)", "moved_from_there_Å": 0.49, "in_the_perfect_film_in_r²SCAN": {"C_Q_MHz": 4.9, "η": 0.66}, "C_Q_MHz": {"r²SCAN": 6.1, "LAK": 5.68, "HSE06": 6.37}, "η": {"r²SCAN": 0.4, "LAK": 0.38, "HSE06": 0.4}}, {"nucleus": "¹¹⁵In of atom 20", "is": "a metal with a share of the trapped electrons", "neighbours": "O at 2.08, 2.11 and 2.18 Å; nearest metal In at 2.96 Å", "from_the_defect_Å": 1.5, "in_the_perfect_film": "O at 2.07, 2.09, 2.11, 2.15, 2.26 and 2.58 Å; nearest metal In at 3.03 Å", "moved_from_there_Å": 0.69, "s_electrons_gained_in_r²SCAN": 0.14, "in_the_perfect_film_in_r²SCAN": {"C_Q_MHz": 249, "η": 0.56}, "C_Q_MHz": {"r²SCAN": -188, "LAK": -191, "HSE06": -200}, "η": {"r²SCAN": 0.87, "LAK": 0.91, "HSE06": 0.85}}, {"nucleus": "¹¹⁵In of atom 9", "is": "a metal with a share of the trapped electrons", "neighbours": "O at 2.13, 2.27, 2.27, 2.28 and 2.37 Å; nearest metal Zn at 2.94 Å", "from_the_defect_Å": 2.2, "in_the_perfect_film": "O at 2.10, 2.20, 2.22, 2.23, 2.25 and 2.25 Å; nearest metal Zn at 3.04 Å", "moved_from_there_Å": 0.17, "s_electrons_gained_in_r²SCAN": 0.09, "in_the_perfect_film_in_r²SCAN": {"C_Q_MHz": -138, "η": 1.0}, "C_Q_MHz": {"r²SCAN": 226, "LAK": -239, "HSE06": 239}, "η": {"r²SCAN": 0.98, "LAK": 0.95, "HSE06": 0.98}}], "other_atoms_within_4_Å": {"columns": "the atom (and its neighbours), its distance from the defect in Å, C_Q in MHz in the perfect film in r²SCAN, the same here in r²SCAN, LAK and HSE06, and η here in r²SCAN", "rows": ["In 19 (5 O, was 6 O) 2.56 -202 280 276 293 0.94", "O 113 (In4) 2.92 3.14 2.96 2.77 3.19 0.62", "O 160 (InGaZn) 3.00 3.05 3.70 3.43 3.89 0.30", "O 154 (In2Zn2) 3.04 -2.50 2.48 2.35 -2.63 0.96", "O 141 (In4, was In3) 3.04 2.80 -2.98 -2.91 -3.15 0.73", "O 81 (In2GaZn) 3.07 3.49 4.02 3.85 4.21 0.73", "O 146 (In2Zn, was In3Zn) 3.24 1.03 1.97 1.81 2.08 0.39", "O 108 (InZn3) 3.37 -2.25 -3.01 -2.86 -3.13 0.51", "In 23 (5 O) 3.45 -121 -118 -116 -123 0.52", "Zn 71 (4 O) 3.50 19.7 16.0 16.2 16.2 0.47", "O 73 (In2Ga2) 3.56 3.03 3.50 3.33 3.62 0.07", "In 16 (5 O) 3.60 -415 -348 -344 -368 0.54", "Ga 32 (4 O) 3.61 25.1 26.1 26.4 27.0 0.50", "O 135 (In3, was In4) 3.64 3.51 5.10 4.68 5.39 0.38", "O 127 (In3Zn) 3.68 3.20 3.34 3.14 3.56 0.78", "Zn 61 (5 O) 3.78 -22.5 -24.0 -24.6 -25.0 0.86", "O 136 (In3Zn) 3.82 2.83 3.16 2.98 3.34 0.78", "O 76 (In3Ga) 3.87 -2.09 1.85 1.81 1.85 0.94"]}, "run_times": ["r²SCAN ground state, with core levels and field gradients, in VASP, 2 runs (161 to 162 atoms): 406 to 634 s each on 16 vCPUs (AMD EPYC, Intel Xeon).", "LAK ground state, with core levels and field gradients, in VASP (161 atoms): 987 s on 16 vCPUs (Intel Xeon).", "HSE06 ground state, with core levels and field gradients, in VASP (161 atoms): 2,997 s on 16 vCPUs (AMD EPYC)."]}